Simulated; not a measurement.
{"material": "amorphous SiO₂/largely crystalline HfO₂ with an oxide layer of 75% Zr and 25% Sn", "family": "dipole layers between amorphous silica and largely crystalline hafnia", "design": {"dopant": "Zr", "codopant": "Sn", "share": 25}, "added_cations_1e14_per_cm2": {"Sn": 1.81, "Zr": 5.44}, "method": "Learned potentials made this structure. NEP89 quenched the two films, and PET-MAD relaxed them, and then, with every mass set to 25 u, melted the middle of the stack at 5000 K, held it at 3200 K for 4.5 ps, cooled it to 1400 K in 9 ps and then to 100 K, and relaxed it. r²SCAN at 500 eV (PAW, Γ point, dipole correction) then relaxed it for up to 12 steps, towards 0.12 eV/Å. Atoms tagged 0 stayed where the potentials put them, and those tagged 2 moved as one body. The undoped stacks' and crystalline oxides' values were calculated beforehand in the DFT code, with the same PAW files. A threshold shift is the vacuum step of a blank, which is the same stack with a layer of HfO₂, less this stack's.", "check_against_measurements": "This method missed its check: for six elements, differences between mean shifts were 0.32 V off, where 0.25 was allowed and predicting no change gives 0.44. That supports a large change's direction, and not its size. The other quantities are unchecked. No measured shift was compared for Sn. No measured shift was compared for Zr.", "limits": "There is no silicon channel, gate metal or fixed charge, and the layer was put at the interface by hand. The potentials have no explicit long-range electrostatics. PET-MAD's energies favour large dipoles more than r²SCAN's do, so it probably exaggerates differences between layers. The slab's free faces can set its gap. The melt's height is fixed by an assumed volume for each oxide, which the added thickness mostly repeats.", "note": "This is one small glass. Its step scatters from glass to glass by 0.6 to 1.2 V, depending on the layer, so only the mean of many is a prediction. A state's shares are as the DFT code divides it among the atoms, and another division would give other shares.", "zero_of_the_shifts": "The blank only adds HfO₂ to HfO₂, which should shift nothing, yet its vacuum step lies 0.26 ± 0.05 V from that of the stack with no layer, for an unknown cause. So the zero of these shifts is unsure by about that much, and those from the blank were mostly more negative than the measured ones. This layer's mean shift is negative from the blank and positive from the stack with no layer, so the calculation doesn't show which way it moves a threshold.", "threshold_shift_of_all_cells_V": {"mean": -0.15, "standard_error": 0.069, "cells": 124, "mean_from_the_stack_with_no_layer": 0.107}, "r2SCAN": {"vacuum_step_hafnia_less_silica_eV": -1.739, "slab_gap_eV": 1.562, "highest_filled_state_shares": {"O": 0.95, "Si": 0.0, "Hf": 0.01, "Zr": 0.03, "Sn": 0.0}, "lowest_empty_state_shares": {"O": 0.55, "Si": 0.05, "Hf": 0.01, "Zr": 0.01, "Sn": 0.39}, "threshold_shift_V": 0.316, "largest_force_left_eV_per_angstrom": 0.88, "dopants": {"Sn": {"effective_coordination_number": 5.51, "oxygen_bond_angstrom": 2.088, "share_of_its_oxygens_on_Si": 0.5, "share_of_its_oxygens_on_Hf": 0.58}, "Zr": {"effective_coordination_number": 4.92, "oxygen_bond_angstrom": 2.076, "share_of_its_oxygens_on_Si": 0.46, "share_of_its_oxygens_on_Hf": 0.58}}, "Si_O_Si_bridges": 37, "oxygens_on_one_Si": 22, "O_O_bonds": 0}, "structure_from_the_learned_potentials": {"cell_angstrom": [10.5, 10.5, 29.0], "elements": "O O Si O O O O O O Si Si O Si Si Si O O O Si O O O Si O O O Si Si O O Si O O O Si O Si O O Si O O O O O Si O Si O Si Si O O Si Si Si O O O O O Si O O O O Si Si O O O O Hf Hf O Hf O O Hf O Hf O O Hf Hf O Hf O Hf O O O O O O Hf O O O O O Hf O Hf O O Hf Hf O O Hf O O O O O O O O O Hf O O O O Hf O O Hf Hf Hf O O Hf O Hf Hf O O O O O Hf O O O O O O O Zr Zr Zr O O O O O O O O Zr Sn Sn Zr O Zr O", "tags": "100001000111110101000100000111101001000111011101100111001001000100101010111212121111222121222211111122111121212122212122121122121111222222221122111111111111111111111111", "positions_angstrom": [[5.324, 4.392, 10.132], [2.27, 1.735, 8.333], [4.449, 5.534, 6.135], [8.019, 7.15, 5.143], [8.524, 3.012, 6.367], [0.437, 4.907, 10.443], [5.318, 6.712, 5.394], [0.569, 9.319, 8.583], [6.514, 10.289, 7.633], [2.748, 0.699, 9.59], [6.417, 4.5, 16.435], [5.704, 8.659, 9.538], [8.864, 0.56, 14.22], [3.017, 9.56, 14.918], [6.81, 8.898, 8.45], [9.786, 8.686, 11.592], [5.598, 1.404, 5.77], [8.324, 9.05, 9.064], [6.651, 0.181, 6.035], [6.735, 7.722, 7.34], [9.37, 0.597, 7.786], [5.76, 0.834, 12.762], [8.494, 4.187, 7.48], [1.124, 5.967, 8.258], [9.398, 8.479, 6.834], [2.342, 7.92, 7.112], [1.857, 1.486, 6.745], [9.573, 4.085, 10.121], [3.932, 1.427, 10.409], [3.929, 2.247, 13.709], [9.051, 3.138, 12.753], [7.057, 4.287, 8.18], [1.567, 4.506, 13.812], [2.818, 5.676, 6.041], [5.484, 4.293, 8.525], [1.644, 7.435, 10.364], [4.62, 2.615, 6.268], [8.17, 0.663, 5.598], [8.886, 5.684, 7.064], [5.52, 8.283, 11.097], [5.69, 5.312, 17.745], [2.964, 5.253, 10.19], [1.88, 10.378, 6.513], [4.427, 9.217, 11.748], [9.486, 2.028, 13.83], [1.538, 5.914, 9.838], [4.791, 5.529, 7.73], [0.377, 5.57, 13.705], [7.04, 8.369, 11.686], [1.972, 9.331, 7.746], [1.638, 6.504, 6.792], [9.502, 2.834, 11.205], [7.432, 0.682, 15.055], [4.303, 5.272, 11.095], [9.27, 1.555, 6.463], [6.573, 7.714, 5.721], [5.032, 6.737, 11.145], [0.367, 1.914, 6.186], [4.869, 4.063, 5.535], [8.443, 7.857, 13.749], [4.868, 2.918, 7.869], [9.285, 6.987, 6.181], [3.149, 9.836, 8.738], [2.222, 8.338, 15.663], [9.59, 3.572, 8.508], [6.321, 9.27, 5.248], [8.41, 8.813, 12.431], [9.541, 9.507, 8.089], [1.903, 0.074, 10.879], [3.066, 2.214, 5.948], [9.593, 4.688, 13.005], [0.346, 6.641, 5.79], [8.376, 4.706, 19.673], [0.171, 1.765, 18.68], [3.144, 8.305, 20.224], [3.17, 0.876, 22.32], [6.747, 0.781, 20.201], [8.42, 9.968, 21.842], [5.084, 4.546, 19.626], [6.669, 7.563, 23.855], [8.341, 9.968, 19.59], [10.036, 0.842, 20.249], [9.91, 3.553, 19.185], [4.675, 9.466, 19.755], [10.17, 6.124, 22.331], [3.166, 4.75, 23.805], [8.423, 3.459, 23.428], [4.794, 0.122, 18.075], [4.921, 8.711, 23.426], [4.554, 2.856, 18.64], [1.421, 7.24, 22.039], [4.918, 1.995, 22.035], [4.92, 7.242, 22.037], [3.168, 10.0, 23.788], [6.98, 8.185, 16.486], [6.666, 7.269, 18.33], [8.426, 8.248, 18.662], [7.169, 3.231, 17.132], [1.873, 2.934, 18.762], [10.208, 5.943, 15.117], [10.168, 7.562, 23.854], [3.17, 6.123, 22.332], [3.177, 0.472, 20.277], [6.119, 10.064, 16.312], [4.608, 9.44, 15.113], [10.323, 8.808, 19.973], [6.669, 6.126, 22.329], [8.62, 7.054, 15.513], [10.174, 2.31, 23.848], [4.648, 7.839, 18.068], [8.42, 8.714, 23.426], [6.493, 8.684, 19.85], [8.425, 4.718, 21.849], [1.424, 1.994, 22.029], [1.415, 9.966, 21.841], [6.607, 5.954, 20.144], [6.672, 10.006, 23.798], [7.346, 0.191, 17.854], [4.925, 9.967, 21.842], [10.175, 4.752, 23.806], [1.39, 4.66, 19.597], [3.17, 2.306, 23.855], [1.475, 8.449, 18.09], [1.357, 5.917, 18.077], [4.915, 4.716, 21.849], [4.919, 3.459, 23.43], [8.315, 5.036, 10.46], [6.67, 4.753, 23.8], [10.215, 7.316, 18.557], [3.378, 4.201, 14.497], [6.321, 1.845, 18.407], [3.254, 5.342, 20.043], [8.418, 7.243, 22.037], [10.172, 0.875, 22.322], [6.67, 2.312, 23.851], [1.42, 8.71, 23.426], [6.67, 0.877, 22.323], [3.172, 7.56, 23.857], [10.169, 10.004, 23.797], [8.421, 1.994, 22.035], [9.965, 8.055, 16.657], [8.405, 10.372, 12.841], [1.423, 3.459, 23.427], [1.42, 4.715, 21.846], [7.421, 3.292, 12.97], [9.757, 0.34, 17.684], [5.428, 3.994, 15.231], [10.187, 5.904, 20.207], [5.263, 1.492, 16.182], [7.378, 5.529, 15.674], [3.288, 1.716, 17.299], [5.922, 2.129, 14.202], [3.883, 0.621, 12.246], [3.416, 5.818, 15.785], [6.83, 3.397, 19.765], [2.48, 9.729, 13.388], [0.882, 6.929, 12.957], [10.027, 10.257, 14.966], [2.416, 0.304, 15.812], [8.478, 5.937, 18.127], [2.789, 3.076, 16.106], [2.938, 7.059, 17.138], [7.321, 5.423, 12.212], [1.675, 9.576, 19.837], [1.228, 8.622, 11.857], [4.207, 4.758, 12.6], [0.629, 9.782, 16.568], [1.698, 0.47, 18.17]]}, "structure_after_r2SCAN": {"cell_angstrom": [10.5, 10.5, 29.0], "elements": "O O Si O O O O O O Si Si O Si Si Si O O O Si O O O Si O O O Si Si O O Si O O O Si O Si O O Si O O O O O Si O Si O Si Si O O Si Si Si O O O O O Si O O O O Si Si O O O O Hf Hf O Hf O O Hf O Hf O O Hf Hf O Hf O Hf O O O O O O Hf O O O O O Hf O Hf O O Hf Hf O O Hf O O O O O O O O O Hf O O O O Hf O O Hf Hf Hf O O Hf O Hf Hf O O O O O Hf O O O O O O O Zr Zr Zr O O O O O O O O Zr Sn Sn Zr O Zr O", "tags": "100001000111110101000100000111101001000111011101100111001001000100101010111212121111222121222211111122111121212122212122121122121111222222221122111111111111111111111111", "positions_angstrom": [[5.341, 4.314, 10.133], [2.27, 1.735, 8.333], [4.449, 5.534, 6.135], [8.019, 7.15, 5.143], [8.524, 3.012, 6.367], [0.551, 4.928, 10.443], [5.318, 6.712, 5.394], [0.569, 9.319, 8.583], [6.514, 10.289, 7.633], [2.779, 0.713, 9.558], [6.273, 4.731, 16.171], [5.688, 8.534, 9.525], [8.626, 0.616, 13.979], [3.028, 9.687, 14.765], [6.81, 8.898, 8.45], [9.843, 8.847, 11.489], [5.598, 1.404, 5.77], [8.313, 9.06, 9.075], [6.651, 0.181, 6.035], [6.735, 7.722, 7.34], [9.37, 0.597, 7.786], [5.912, 1.253, 12.52], [8.494, 4.187, 7.48], [1.124, 5.967, 8.258], [9.398, 8.479, 6.834], [2.342, 7.92, 7.112], [1.857, 1.486, 6.745], [9.624, 4.258, 10.038], [4.016, 1.392, 10.342], [3.863, 2.186, 13.676], [8.794, 3.472, 12.615], [7.057, 4.287, 8.18], [1.373, 4.559, 13.699], [2.818, 5.676, 6.041], [5.484, 4.293, 8.525], [1.668, 7.511, 10.359], [4.62, 2.615, 6.268], [8.17, 0.663, 5.598], [8.886, 5.684, 7.064], [5.649, 8.169, 11.076], [5.593, 5.56, 17.47], [3.106, 5.471, 10.153], [1.88, 10.378, 6.513], [4.722, 9.128, 11.882], [8.884, 2.2, 13.582], [1.607, 5.997, 9.818], [4.791, 5.529, 7.73], [0.315, 5.754, 13.699], [7.278, 8.065, 11.422], [1.972, 9.331, 7.746], [1.638, 6.504, 6.792], [9.313, 3.078, 11.136], [7.288, 0.713, 14.91], [4.358, 5.158, 11.119], [9.27, 1.555, 6.463], [6.573, 7.714, 5.721], [5.472, 6.502, 11.384], [0.367, 1.914, 6.186], [4.869, 4.063, 5.535], [8.389, 7.498, 13.421], [4.868, 2.918, 7.869], [9.285, 6.987, 6.181], [3.149, 9.836, 8.738], [2.326, 8.37, 15.372], [9.59, 3.572, 8.508], [6.321, 9.27, 5.248], [8.498, 8.748, 12.306], [9.541, 9.507, 8.089], [1.923, 0.12, 10.837], [3.066, 2.214, 5.948], [9.448, 4.986, 12.916], [0.346, 6.641, 5.79], [8.257, 5.061, 19.332], [-0.045, 2.143, 18.284], [2.958, 8.564, 19.942], [2.992, 1.234, 22.004], [6.517, 1.053, 19.923], [8.242, 10.325, 21.525], [4.954, 4.775, 19.362], [6.49, 7.92, 23.538], [8.096, 10.164, 19.438], [9.691, 1.167, 19.797], [9.799, 3.933, 18.888], [4.511, 9.716, 19.531], [9.991, 6.481, 22.015], [2.988, 5.107, 23.489], [8.245, 3.816, 23.112], [4.704, 0.307, 17.838], [4.743, 9.068, 23.109], [4.466, 3.063, 18.434], [1.243, 7.597, 21.723], [4.74, 2.352, 21.718], [4.742, 7.599, 21.72], [2.99, 10.357, 23.472], [6.908, 8.346, 16.232], [6.488, 7.518, 18.1], [8.253, 8.419, 18.527], [7.11, 3.501, 16.817], [1.72, 3.178, 18.564], [10.166, 6.052, 15.145], [9.99, 7.919, 23.538], [2.992, 6.48, 22.015], [3.039, 0.79, 19.898], [6.021, 10.198, 16.198], [4.63, 9.765, 14.816], [10.175, 9.176, 19.627], [6.491, 6.484, 22.012], [8.526, 7.083, 15.502], [9.996, 2.667, 23.532], [4.546, 8.138, 17.783], [8.242, 9.071, 23.11], [6.311, 8.929, 19.645], [8.247, 5.076, 21.532], [1.246, 2.351, 21.713], [1.237, 10.323, 21.525], [6.471, 6.234, 19.824], [6.494, 10.363, 23.481], [7.388, 0.431, 17.654], [4.747, 10.324, 21.526], [9.996, 5.109, 23.49], [1.223, 4.943, 19.322], [2.992, 2.664, 23.538], [1.353, 8.75, 17.738], [1.145, 6.208, 17.819], [4.737, 5.073, 21.533], [4.741, 3.816, 23.114], [8.466, 5.435, 10.302], [6.492, 5.11, 23.483], [10.117, 7.665, 18.252], [3.16, 4.224, 14.469], [6.272, 2.109, 18.113], [3.124, 5.621, 19.611], [8.24, 7.6, 21.721], [9.994, 1.232, 22.005], [6.492, 2.67, 23.534], [1.242, 9.067, 23.11], [6.492, 1.234, 22.007], [2.994, 7.917, 23.541], [9.991, 10.361, 23.48], [8.243, 2.351, 21.719], [9.741, 8.485, 16.391], [8.061, 10.195, 12.752], [1.244, 3.816, 23.111], [1.242, 5.072, 21.53], [7.206, 4.01, 12.68], [9.801, 1.255, 16.654], [5.214, 4.144, 15.08], [9.988, 6.268, 19.894], [5.277, 1.704, 16.098], [7.148, 5.699, 15.236], [3.126, 1.846, 17.338], [5.799, 2.317, 14.174], [4.072, 0.654, 12.183], [3.191, 5.808, 15.728], [6.768, 3.694, 19.428], [2.532, 9.846, 13.223], [0.827, 7.099, 12.965], [9.982, 10.376, 14.394], [2.372, 0.368, 15.689], [8.378, 6.215, 17.625], [2.596, 3.05, 15.989], [2.808, 7.233, 16.956], [7.552, 5.89, 11.991], [1.528, 9.871, 19.536], [1.283, 8.77, 11.809], [4.031, 4.675, 12.575], [0.464, 10.168, 16.207], [1.391, 0.711, 17.964]]}, "run_times": ["melt and quench of 2 cells with the learned potential PET-MAD, 64 runs (168 atoms): 4,384 to 7,392 s each on 4 vCPUs (AMD EPYC).", "r²SCAN relaxation, 128 runs (168 atoms): 112 to 1,447 s each on 16 vCPUs (AMD EPYC, Intel Xeon).", "HSE06 single point, 4 runs (168 atoms): 461 to 690 s each on 16 vCPUs (AMD EPYC, Intel Xeon)."]}